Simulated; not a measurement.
{"formula": "MgCr4O8", "space_group": "R-3m", "property": "magnetic ground state among collinear orders", "method": {"name": "r²SCAN+U (U = 1 eV on Cr)", "program": "dft", "known_error": "On oxides and halides with a U in our tests, it told rightly whether a magnet has a net moment or is an antiferromagnet in 158 of 184, missed measured ordered moments by 0.3 μB on average, and gave an order to 10 of 11 that really have none. Its competing phases and elements may have used any of our builds. Put on one zero, their energies agreed within 0.13 meV per atom in nine of ten, but about one magnetic run in fifty ended in another state."}, "notes": ["The moments are spins alone, and a site's is that within a sphere whose radius is about 0.4 of its atom's shortest bond.", "A label such as Cr1 counts that element's sites, in the structure's order.", "The polarisation is averaged over about 0.1 eV.", "Moments that are too large can reverse the polarisation's sign, as they do in iron."], "caution": "Some of these results are doubtful; see the notes after them.", "structure": {"cell": {"a": 5.854, "c": 29.025}, "sites": [["Mg", "6c", 0, 0, 0.0635], ["Cr", "6c", 0, 0, 0.25], ["Cr", "9d", 0.5, 0, 0.5], ["Cr", "9e", 0.5, 0, 0], ["O", "6c", 0, 0, 0.1304], ["O", "6c", 0, 0, 0.3637], ["O", "18h", 0.1417, 0.8583, 0.2032], ["O", "18h", 0.1524, 0.8476, 0.7065]], "relaxed_in": "r²SCAN+U (U = 1 eV on Cr)", "starting_structure": "a calculated one from the Open Quantum Materials Database"}, "values": {"magnetic_order": "ferrimagnetic", "kind_of_order_is_decided_in_this_method": false, "net_moment_μB_per_formula_unit": 2.08, "magnetisation_T": 0.17, "site_moments_μB": {"Cr1": 2.38, "Cr2": 1.94, "Cr3": -2.21, "O2": 0.13, "O3": -0.12}, "spin_polarisation_at_fermi_level_percent": 26, "list_of_orders": [{"order": "parallel spins", "energy_meV_per_magnetic_atom": 0}, {"order": "the ground state's order (spins opposed in none of the Cr1–Cr2 pairs at 2.94 Å, all of the Cr1–Cr3 pairs at 2.97 Å and all of the Cr2–Cr3 pairs at 5.14 Å)", "energy_meV_per_magnetic_atom": 1.4}, {"order": "spins opposed in half of the Cr1–Cr2 pairs at 2.94 Å, half of the Cr1–Cr3 pairs at 2.97 Å and none of the Cr2–Cr3 pairs at 5.14 Å", "energy_meV_per_magnetic_atom": 7.6}]}, "ground_state": {"method": "r²SCAN+U", "program": "dft", "energy_above_hull_meV_per_atom": 98}, "notes_on_the_results": {"notes": ["By their coarse meshes of k-points, the list's energies can be several meV off.", "The magnetic order is undecided, since the lowest states are too close to rank with confidence. One of them has a net moment of 10.0 μB per formula unit, and the values are for another. Spins are parallel out to 2.93 Å, and opposed in all of the Cr1–Cr3 pairs at 2.95 Å and in none of the Cr1–Cr2 pairs at 2.95 Å.", "This is the lowest state found from 39 collinear starts. The list's distances and energies, per Cr, are from rougher runs with fewer k-points, on the structure relaxed from parallel spins. With the two compared states relaxed and with the full k-points, this state lies 0.4 meV per Cr below parallel spins. The list leaves out further states, from +12.4 up.", "The electrons with a U may settle in several states, and this is the lowest that a search found in this cell.", "The majority spin has a gap of 0.19 eV, with the Fermi level within 0.05 eV of its upper edge.", "The crystal comes out as a metal with its U, which suits insulators: a U favours moments, and an order of charges or orbitals that would open a gap can be missed."]}}